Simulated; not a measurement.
{"reaction": "[InMe2F]2 → 2 InMe2F", "what": "Splitting the dimer of fluorodimethylindium, in the gas", "ligands": {"Me": "methyl"}, "about": "Each species is calculated as one uncharged molecule in vacuum, in its lowest form found, whatever its form in a real solid, liquid or vapour. Molecules are chosen to fill series, and some have never been made.", "series": ["Splitting the dimer of MMe2F, in the gas", "Splitting the dimer of InFZ2, in the gas", "Splitting the dimer of InMe2Z, in the gas"], "method": {"program": "The DFT code, in Gaussian basis sets, with all electrons and scalar relativity (X2C).", "structures": "Shapes, conformers and spins were searched with the learned potential OrbMol-v2. The lowest few of each spin were then relaxed in PBE0-D3(BJ), which also gave the harmonic vibrations. That used x2c-TZVPPall on C and H, and the energies' basis on other atoms.", "energies": "Single points on those structures, each with a search for lower electronic states, in x2c-TZVPPall (quadruple zeta from K on) with added diffuse functions, and with no counterpoise correction. Open shells are unrestricted, and so is a singlet where that lowers it. Each species has the spin that is lowest in ωB97M-V, which is the main method. ωB97M(2) is a double hybrid.", "CCSD(T)": "On restricted Hartree–Fock orbitals, in x2c-TZVPPall, plus MP2's change on going to x2c-QZVPPall with added diffuse functions. Hf to Hg instead have cc-pwCVTZ-PP and cc-pwCVQZ-PP, with core potentials. The valence is correlated, with any shells just under it, and the rest is frozen. It isn't extrapolated to a complete basis.", "thermal_terms": "An ideal gas at 1 bar, of rigid rotors with PBE0-D3(BJ)'s unscaled harmonic vibrations. The entropy of modes under about 100 cm⁻¹ is damped by Grimme's formula. Only one conformer counts, so entropies and free energies of floppy molecules are rough. All the methods share these terms, and the spin–orbit shift.", "charges_and_bond_orders": "Intrinsic charges and spin populations come from the DFT code's own form of intrinsic atomic orbitals, and bond orders are Wiberg–Mayer indices in similar orbitals.", "spin_orbit_coupling": "Its shift is that of self-consistent two-component PBE0, in a triple-zeta basis with spin–orbit core potentials on heavy atoms. A light degenerate radical has its first-order lowering instead, and a free F, Cl or Br atom has its hydride's shift plus that lowering (an atom's from the DFT code's built-in PBE atom)."}, "check_against_measurements": "On 20 measured enthalpies of splitting dimers (halides of Li, Na, K, Al, Ga, In, Sn and Fe, and Al2Me6), ωB97M-V is off by a mean of 5 kJ/mol (3.1%), and passes the marks that were set beforehand. Its changes between like molecules are 14% off, and 28 of the 28 clear ones have the right sign. The other methods' mean errors are PBE0-D3(BJ) 3.7%, r²SCAN-D4 3.7%, ωB97M(2) 2.9%, CCSD(T) 1.5% on 12. CCSD(T)'s leaves out 2 cases with a free Cu atom or opposed spins, withheld by a rule made after this check showed that such values can be far off.", "check_of_the_search": "Of 139 random reactions that were searched again, with 2.5 times the effort and other random starts, 0 of 263 species and 2 of 32 saddles came out over 4 kJ/mol lower. The largest fall in a barrier was 41 kJ/mol (13%). The reaction enthalpies moved by a mean of 0.1 kJ/mol (0.04%). That leaves out 1 whose repeat hadn't ended.", "products_less_reactants": {"enthalpy_at_298_K_kJ_per_mol": {"ωB97M-V": 193.3, "PBE0-D3(BJ)": 181.7, "r²SCAN-D4": 195.2, "ωB97M(2)": 192.8, "CCSD(T)": 195.4}, "agreement": "The 5 values agree on its sign. They span 14 kJ/mol, or 7% of ωB97M-V's.", "its_parts_kJ_per_mol": {"ωB97M-V electronic energy": 198.7, "spin–orbit shift": -0.3, "PBE0-D3(BJ) zero-point energy": -4.3, "heating to 298 K": -0.8}, "PBE0-D3(BJ)_entropy_at_298_K_J_per_mol_K": 180, "ωB97M-V_Gibbs_energy_at_1_bar_kJ_per_mol": {"298 K": 140, "500 K": 101, "700 K": 63}, "D3(BJ)_dispersion's_part_of_PBE0's_value_kJ_per_mol": 13.0}, "ceilings_on_the_rate": {"method": "A rough ceiling, as no path was searched: the equilibrium constant, times the rate at which the two products would rejoin if every collision of hard spheres 5 Å across did so, and at most kT/h. A barrier to rejoining, a change of spin or the need to line up makes the real rate lower, perhaps by powers of ten. It's the forward rate alone, in the high-pressure limit, so a small molecule at a reactor's pressure can be far slower, and a surface far faster. The rates aren't checked against measurements, and an error of 10 kJ/mol changes one 8-fold at 300 °C. The methods share their entropies, whose error can be tenfold too, and isn't in the spread.", "200 °C": {"log10_of_the_rate_per_s": {"ωB97M-V": -2.4, "PBE0-D3(BJ)": -1.1, "r²SCAN-D4": -2.6, "ωB97M(2)": -2.3, "CCSD(T)": -2.6}, "spread_across_methods_in_powers_of_ten": 1.5, "in_ωB97M-V": {"set_by": "the products' parting", "ΔH_kJ_per_mol": 191, "log10_of_the_prefactor_of_exp(−ΔH/RT)_per_s": 18.6}}, "300 °C": {"log10_of_the_rate_per_s": {"ωB97M-V": 1.3, "PBE0-D3(BJ)": 2.4, "r²SCAN-D4": 1.2, "ωB97M(2)": 1.4, "CCSD(T)": 1.1}, "spread_across_methods_in_powers_of_ten": 1.3, "in_ωB97M-V": {"set_by": "the products' parting", "ΔH_kJ_per_mol": 189, "log10_of_the_prefactor_of_exp(−ΔH/RT)_per_s": 18.5}}, "400 °C": {"log10_of_the_rate_per_s": {"ωB97M-V": 3.9, "PBE0-D3(BJ)": 4.8, "r²SCAN-D4": 3.8, "ωB97M(2)": 4.0, "CCSD(T)": 3.8}, "spread_across_methods_in_powers_of_ten": 1.1, "in_ωB97M-V": {"set_by": "the products' parting", "ΔH_kJ_per_mol": 187, "log10_of_the_prefactor_of_exp(−ΔH/RT)_per_s": 18.5}}}, "species": [{"species": "[InMe2F]2", "name": "fluorodimethylindium dimer", "formula": "C4H12F2In2", "spin": "singlet", "starts_relaxed": {"by the learned potential": 48, "by DFT, until clearly higher": 2}, "in_PBE0-D3(BJ)": {"bonds_to_the_centre": [{"ligand": "Me", "count": 4, "distances_Å": {"In–C": 2.131}, "bond_order": 0.86, "relaxed_force_constant_N_per_m": 204, "ligand's_intrinsic_charge_e": -0.29}, {"ligand": "F", "count": 2, "binds": "bridging", "distances_Å": {"In–F": [2.156, 2.157]}, "sum_of_those_bonds'_orders": 0.67, "ligand's_intrinsic_charge_e": -0.59}], "angles_degrees": {"C–In–C": [147], "C–In–F": [103], "F–In–F": [77]}, "distance_between_the_centres_Å": 3.379, "bond_order_between_the_centres": 0.03, "centre's_charge_e": {"intrinsic": 1.18, "Bader": 1.49}, "dipole_moment_D": 0.01, "highest_filled_level_eV": -7.46, "orbital_gap_eV": 6.85, "zero_point_energy_kJ_per_mol": 385.1, "entropy_at_298_K_J_per_mol_K": 549, "strongest_harmonic_infrared_bands_[cm⁻¹,km/mol]": [[328, 61], [388, 272], [552, 69], [742, 214], [3162, 53]], "atoms_Å": "In 0.000 0.000 0.000; C 1.300 0.714 1.530; H 1.109 0.232 2.487; H 1.146 1.788 1.632; H 2.335 0.532 1.241; C -1.190 -1.615 -0.719; H -1.056 -1.685 -1.798; H -0.915 -2.564 -0.262; H -2.238 -1.407 -0.506; F 0.912 0.780 -1.792; In -0.305 2.498 -2.254; C -1.604 1.784 -3.784; H -1.430 2.284 -4.736; H -1.433 0.714 -3.905; H -2.639 1.944 -3.482; C 0.883 4.115 -1.537; H 0.738 4.195 -0.460; H 0.618 5.062 -2.005; H 1.933 3.901 -1.736; F -1.216 1.720 -0.461"}}, {"species": "InMe2F", "name": "fluorodimethylindium", "formula": "C2H6FIn", "spin": "singlet", "starts_relaxed": {"by the learned potential": 16, "by DFT, until clearly higher": 1}, "in_PBE0-D3(BJ)": {"bonds_to_the_centre": [{"ligand": "Me", "count": 2, "distances_Å": {"In–C": 2.132}, "bond_order": 0.86, "relaxed_force_constant_N_per_m": 201, "ligand's_intrinsic_charge_e": -0.29}, {"ligand": "F", "count": 1, "distances_Å": {"In–F": 1.982}, "bond_order": 0.59, "relaxed_force_constant_N_per_m": 281, "ligand's_intrinsic_charge_e": -0.65}], "angles_degrees": {"C–In–C": [145], "C–In–F": [108]}, "centre's_charge_e": {"intrinsic": 1.22, "Bader": 1.43}, "dipole_moment_D": 3.74, "highest_filled_level_eV": -7.77, "orbital_gap_eV": 6.73, "zero_point_energy_kJ_per_mol": 190.4, "entropy_at_298_K_J_per_mol_K": 365, "strongest_harmonic_infrared_bands_[cm⁻¹,km/mol]": [[138, 19], [546, 137], [734, 49], [754, 51], [3064, 16]], "atoms_Å": "In 0.000 0.000 0.000; C 0.707 -2.006 0.143; H 1.796 -1.992 0.094; H 0.393 -2.492 1.064; H 0.333 -2.566 -0.715; C -0.993 1.572 1.041; H -0.437 2.497 0.887; H -1.082 1.368 2.106; H -1.989 1.697 0.615; F 0.437 0.664 -1.816"}}], "notes_on_the_results": {"remarks": ["The dimer is bridged by 2 F."]}, "run_times": ["search over shapes, conformers and spins, with the learned potential OrbMol-v2, 2 runs (10 to 20 atoms): 23 to 129 s each on 4 vCPUs (AMD EPYC).", "PBE0-D3(BJ) relaxations and vibrations, in the DFT code (20 atoms): 659 s on 8 vCPUs (AMD EPYC).", "single points in four functionals, with PBE0's charges and bond orders, in the DFT code (20 atoms): 195 s on 8 vCPUs (AMD EPYC).", "PBE0-D3(BJ) relaxations and vibrations, in the DFT code (10 atoms): 49 s on 4 vCPUs (AMD EPYC).", "single points in four functionals, with PBE0's charges and bond orders, in the DFT code (10 atoms): 70 s on 4 vCPUs (AMD EPYC).", "PBE0 single points without and with spin–orbit coupling, in the DFT code (20 atoms): 20 s on 8 vCPUs (AMD EPYC).", "CCSD(T) in a triple-zeta basis, and MP2 in a quadruple-zeta one, in the DFT code (20 atoms): 490 s on 32 vCPUs (AMD EPYC).", "PBE0 single points without and with spin–orbit coupling, in the DFT code (10 atoms): 5 s on 4 vCPUs (AMD EPYC).", "CCSD(T) in a triple-zeta basis, and MP2 in a quadruple-zeta one, in the DFT code (10 atoms): 14 s on 16 vCPUs (AMD EPYC)."]}